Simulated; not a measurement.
{"formula": "V8Ga2P", "space_group": "C2/m", "property": "electric field gradients and quadrupole couplings", "method": {"name": "r²SCAN", "program": "dft", "known_error": "In our tests on 74 crystals, none a known magnet or with a U, 83 quadrupole couplings lay typically 10% from the measured ones, but small ones can be far off, and in four salts with nearly degenerate d orbitals Fe's Mössbauer splittings were mostly 1.6 to 3 times too large."}, "notes": ["The gradients are for atoms at rest. Vzz is the tensor's principal value of largest size. A coupling is the size of eQVzz/h, for the isotope's tabulated quadrupole moment Q (Stone, IAEA, INDC(NDS)-0833, 2021). A site's number counts its element's sites in the structure's order.", "The gradients are those of the magnetic state, whose order, uneven filling of the orbitals or slight distortion can give a site a gradient or an asymmetry that the structure's symmetry forbids. Where it makes a site's atoms differ, the largest is given. An NQR line leaves out the hyperfine field of that order, which would split it.", "The remaining notes are on the crystal's structure and ground state.", "r²SCAN can give a metal moments that are too large, or that the real one lacks, and can choose the wrong order."], "caution": "Some of these results are doubtful; see the notes after them.", "values": {"sites": {"V1": {"Vzz_1e21_V_per_m2": 2.8, "asymmetry": 0.61, "isotope": "51V", "quadrupole_coupling_size_MHz": 3.52, "highest_NQR_line_MHz": 0.724}, "V2": {"Vzz_1e21_V_per_m2": -4.08, "asymmetry": 0.23, "isotope": "51V", "quadrupole_coupling_size_MHz": 5.13, "highest_NQR_line_MHz": 1.09}, "V3": {"Vzz_1e21_V_per_m2": -1.66, "asymmetry": 0.04, "isotope": "51V", "quadrupole_coupling_size_MHz": 2.09, "highest_NQR_line_MHz": 0.447}, "V4": {"Vzz_1e21_V_per_m2": 2.34, "asymmetry": 0.78, "isotope": "51V", "quadrupole_coupling_size_MHz": 2.94, "highest_NQR_line_MHz": 0.588}, "Ga": {"Vzz_1e21_V_per_m2": 2.26, "asymmetry": 0.45, "Vzz_axis": "at 35° to its shortest bond (to V)", "isotope": "69Ga", "quadrupole_coupling_size_MHz": 9.33, "highest_NQR_line_MHz": 4.82}, "P": {"Vzz_1e21_V_per_m2": -2.23, "asymmetry": 0.96}}}, "structure": {"cell": {"a": 14.315, "b": 4.328, "c": 4.717, "beta": 95.2}, "sites": [["V", "4i", 0.0853, 0, 0.5213], ["V", "4i", 0.1715, 0, 0.0925], ["V", "4i", 0.2674, 0, 0.6645], ["V", "4i", 0.4563, 0, 0.7489], ["Ga", "4i", 0.3514, 0, 0.2143], ["P", "2a", 0, 0, 0]], "relaxed_in": "r²SCAN", "starting_structure": "a calculated one from the Alexandria database"}, "ground_state": {"method": "r²SCAN", "program": "dft", "energy_above_hull_meV_per_atom": 105, "magnetic_order": "antiferromagnetic"}, "notes_on_the_results": {"notes": ["By Löwdin's projections, Ga's p orbital along the axis of Vzz holds 0.91 electrons, and the two across it 0.97 each on average. These counts move charge from anions to cations, so they compare only between sites with like neighbours, and to about 0.03 electron. In our tests an imbalance of under 0.2 electron followed the gradient poorly.", "At V1, V2, V3, V4 and P, a coarser mesh of k-points may change the gradient by up to a quarter, or by 0.04 × 10²¹ V/m² where it is small.", "Where the asymmetry is near 1, Vzz's sign and axis say little."]}, "run_times": {"this_property": ["r²SCAN single point with electric field gradients, 2 runs (22 atoms, spin-polarised): 86 s (324 k-points) and 3.2 min (756 k-points) on 16 vCPUs (AMD EPYC).", "r²SCAN single point (22 atoms, 324 k-points, spin-polarised): 97 s on 16 vCPUs (AMD EPYC).", "Together these used 99 vCPU-minutes."]}}